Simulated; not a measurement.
{"formula": "CeSe2Br2", "space_group": "C2/m", "property": "refractive index and optical absorption", "method": {"name": "r²SCAN+rVV10 by independent particles, moved to HSE06's gap, without excitons, local fields, phonons or spin–orbit coupling", "program": "dft", "known_error": "In our tests on 54 crystals with direct gaps over 1.2 eV, it missed the refractive index measured below the gap by 3% on average, while Abbe numbers were about a quarter too high, and absorption near the edge was often only half the measured."}, "notes": ["The onsets share the error of HSE06's gap. In our three tests on gaps that end in an empty f level, HSE06 without spin–orbit coupling lay 0 to 1.1 eV above the measured optical gap.", "Coordinates of k are in the reciprocal axes of the conventional cell.", "The remaining notes are on the crystal's structure and ground state.", "r²SCAN leaves the 4f electron of trivalent Ce at the Fermi level, which can make an insulator a metal. A partly filled 4f shell has several states in r²SCAN, and a calculation can end in one that is up to 0.1 eV per atom above the lowest."], "caution": "Some of these results are doubtful; see the notes after them.", "values": {"refractive_index_at_long_wavelengths": 2.48, "electronic_permittivity": 6.15, "refractive_index_at_589_nm": 2.76, "refractive_index_at_589_nm_by_polarisation": {"along b": 2.69, "perpendicular to the bc plane": 2.84, "along c": 2.84}, "birefringence_at_long_wavelengths": 0.181, "birefringence_at_589_nm": 0.155, "abbe_number": null, "onset_of_direct_absorption_at_1_per_μm_eV": 1.57, "onset_above_band_gap_eV": 0.14, "onset_of_direct_absorption_at_10_per_μm_eV": 1.77, "direct_absorption_at_589_nm_per_μm": 22, "efficiency_of_an_ideal_solar_cell_0.5_μm_thick_by_direct_absorption_percent": 27.5}, "structure": {"cell": {"a": 7.098, "b": 13.341, "c": 7.102, "beta": 112.45}, "sites": [["Ce", "4g", 0, 0.148, 0], ["Se", "4i", 0.1406, 0, 0.333], ["Se", "4i", 0.3317, 0, 0.1321], ["Br", "8j", 0.2716, 0.2973, 0.253]], "relaxed_in": "r²SCAN+rVV10", "starting_structure": "a calculated one from the Alexandria database"}, "ground_state": {"method": "r²SCAN+rVV10", "program": "dft", "energy_above_hull_meV_per_atom": 66, "magnetic_order": "none"}, "notes_on_the_results": {"notes": ["Every transition is moved up by 0.87 eV, which makes the least direct gap 1.48 eV, as in HSE06. The band gap in HSE06 is 1.43 eV, and without phonons nothing is absorbed between the two.", "The transition across r²SCAN+rVV10's least direct gap, at a point near k = (0.33, 0.5, −0.33), is forbidden or nearly so: its Kane energy 2|p|²/m is under 0.01 eV. No transition at that point up to 3.0 eV higher has a mean Kane energy of 1 eV.", "Some polarisation reaches 1 per μm at 1.54 eV, and at 1.70 eV all of them do, a spread of 0.16 eV. The first polarisation lies along b and the last at 27° from a, 90° apart.", "Up to 8 eV, the mean ε₂, smoothed by 0.1 eV, has peaks of 4.9 at 2.1 eV, 3.0 at 2.9 eV, 4.1 at 3.4 eV and 6.1 at 6.3 eV.", "Light of 589 nm lies above the direct gap, so the index there is the real part of a complex one, which we haven't tested and which can change fast with the wavelength. The mean index doesn't rise from 656 nm to 486, where it is 2.80 and 2.34, so it has no Abbe number.", "Sunlight (AM1.5G) offers 31.8 mA/cm² above the band gap of 1.43 eV, of which a film 500 nm thick on a mirror, with no reflection at its front, absorbs 26.6 by direct transitions. With only the radiative loss of a perfect absorber with that gap, a film's efficiency would be 27.5%. That is as uncertain as the absorption near the edge.", "The shift exceeds the gap that it corrects, so the strength of the absorption near the edge is uncertain. Local fields would lower the index and the absorption most for light polarised perpendicular to its layers. In our tests on four layered semiconductors, that index less the one within the layers was 0.2 to 0.6 too high, so a large birefringence may be half the real one, and a small one many times too small or of the wrong sign. r²SCAN+rVV10 misplaces the f levels of Ce, so the transitions from or to them are unreliable.", "Spin–orbit coupling, which is left out, narrows the band gap by 0.08 eV, and may move the onsets by as much.", "The remaining notes are on the crystal's structure and ground state.", "The crystal's relaxation moved far from the starting structure.", "At its size, the gap in r²SCAN+rVV10 is typically 20 to 40% too narrow, by our tests, and can be under half the real one.", "Its Ce comes out tetravalent, with no moment, which is doubtful in a compound without N, O, F or Cl: in our tests Ce was trivalent in all 30 such compounds that had a gap and a measured structure, though most of their formulas ask for that. So the real crystal, if it exists, may have moments on Ce, and then a narrower gap or none, whatever the method's usual error."]}, "run_times": {"this_property": ["HSE06 single point with band energies (10 atoms, 60 k-points, bands at 7 k-points): 3.8 min on 16 vCPUs (AMD EPYC).", "r²SCAN+rVV10 single point with independent-particle optics (10 atoms, 5×5×5 k-mesh, 137 bands, k·p interpolation between the k-points): 24 s on 16 vCPUs (AMD EPYC).", "r²SCAN+rVV10 single point with independent-particle optics (10 atoms, 5×5×5 k-mesh, 1 k-point for the optics, 41 empty bands): 24 s on 16 vCPUs (AMD EPYC).", "Together these used 73 vCPU-minutes."]}}